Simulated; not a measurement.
{"formula": "Th3Tl5", "space_group": "Cmcm", "property": "surface energy and work function", "of": {"face": "(1 1 1)", "termination": "Tl, with Tl at 0.15 Å and Th at 0.30 Å beneath it as cut"}, "method": {"name": "r²SCAN on a slab", "program": "dft", "known_error": "In our r²SCAN tests, work functions were 0.2 eV too low on average and up to 0.7 (37 faces of 16 crystals), and five elements' mean surface energies within 21% of measurement; compounds' are untested."}, "notes": ["The surface stress is rough: in our test on one face of a metal, it went from 0.8 to 1.9 N/m with the mesh and the thickness.", "The cut breaks 17.0 Th–Tl (3.28 to 3.60 Å) and 10.9 Tl–Tl (3.10 to 3.45 Å) bonds per nm², for the two new faces together.", "The slab is bare and stoichiometric. A learned potential (PET-OMat) chose its cut and starting positions, from which r²SCAN relaxed it. A reconstruction may have been missed, and no other thickness was tried.", "The values leave out spin–orbit coupling."], "values": {"surface_energy_J_per_m2": 0.87, "work_function_eV": 3.87, "tensile_surface_stress_averaged_over_directions_N_per_m": 1.3, "outer_atoms_move_out_from_slab_middle_A": {"Tl": 0.04}}, "structure": {"cell": {"a": 10.375, "b": 8.388, "c": 10.474}, "sites": [["Th", "4c", 0, 0.1216, 0.25], ["Th", "8e", 0.2924, 0, 0], ["Tl", "4c", 0, 0.5089, 0.25], ["Tl", "8f", 0, 0.1976, 0.5448], ["Tl", "8g", 0.2148, 0.7844, 0.25]], "relaxed_in": "r²SCAN", "starting_structure": "a calculated one from the Materials Project", "slab": {"atoms": 32, "thickness_A": 11.1, "surface_cell": {"a": 6.67, "b": 12.42, "gamma": 83.5}}}, "ground_state": {"method": "r²SCAN", "program": "dft", "energy_above_hull_meV_per_atom": 0, "magnetic_order": "none"}, "notes_on_the_results": {"notes": ["Another cut of this face gives 0.92 J/m²."]}, "run_times": {"this_property": ["The learned potential PET-OMat, first guess at the structure, which DFT may not use (16 atoms): 11 s on 4 vCPUs (AMD EPYC).", "The learned potential PET-OMat, screening and relaxations of candidate slabs, 3 runs (at most 112 atoms): from 49 s (1 face) to 5.7 min (13 faces) on 16 vCPUs, summing to 7.5 min.", "r²SCAN relaxation in a fixed cell, 6 runs (cell with vacuum): from 46 s (32 atoms, 18 k-points, 5 steps) to 3.1 min (32 atoms, 24 k-points, 11 steps) on 16 vCPUs, summing to 9.2 min.", "r²SCAN single point, 9 runs: from 38 s (16 atoms, 567 k-points) to 2.8 min (32 atoms, 54 k-points, cell with vacuum) on 16 vCPUs, summing to 14 min.", "Together these used 8.3 vCPU-hours.", "These runs were for 6 cuts of its faces together."]}}